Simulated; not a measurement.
{"formula": "C7H14O2Cl2", "space_group": "P1", "property": "band gap under pressure", "method": {"name": "r²SCAN+rVV10, from cells of slightly less and more volume with the shape and atoms relaxed, at 0 K", "program": "dft", "known_error": "In our tests of r²SCAN on nine mostly stiff crystals without moments, the gap's dE/d ln V was on average 1.0 eV from the measured one and its dE/dP 7 meV per GPa, though a soft crystal's error per GPa can be many times that."}, "notes": ["Its molecules, chains or layers are only weakly bound to one another, so the modulus, and any slope per GPa, is rough.", "The remaining notes are on the crystal's structure and ground state.", "In a crystal of molecules, the gap in r²SCAN+rVV10 was typically 35 to 45% narrower than by G₀W₀ in our tests."], "caution": "Some of these results are doubtful; see the notes after them.", "values": {"gap_slope_with_pressure_meV_per_GPa": -105, "gap_slope_with_log_volume_eV": 1.19, "least_direct_gap_slope_with_log_volume_eV": 0.81, "hydrostatic_bulk_modulus_GPa": 11.4}, "structure": {"cell": {"a": 4.953, "b": 5.116, "c": 9.353, "alpha": 84.75, "beta": 81.39, "gamma": 84.91}, "sites": [["C", "1a", 0, 0, 0], ["C", "1a", -0.004, 0.752, 0.9241], ["C", "1a", 0.0878, 0.7878, 0.7621], ["C", "1a", 0.1437, 0.5294, 0.6904], ["C", "1a", 0.2196, 0.5711, 0.5265], ["C", "1a", 0.3085, 0.3187, 0.454], ["C", "1a", 0.342, 0.3577, 0.2903], ["H", "1a", 0.0409, 0.662, 0.4788], ["H", "1a", 0.1164, 0.5907, 0.9754], ["H", "1a", 0.1701, 0.1652, 0.4932], ["H", "1a", 0.1476, 0.4491, 0.2597], ["H", "1a", 0.2056, 0.0693, 0.9702], ["H", "1a", 0.2761, 0.8911, 0.7451], ["H", "1a", 0.2469, 0.0423, 0.2108], ["H", "1a", 0.3109, 0.4132, 0.7367], ["H", "1a", 0.3823, 0.7063, 0.4981], ["H", "1a", 0.5003, 0.4937, 0.2515], ["H", "1a", 0.758, 0.0028, 0.1871], ["H", "1a", 0.8515, 0.1516, 0.9621], ["H", "1a", 0.9326, 0.9163, 0.7125], ["H", "1a", 0.9628, 0.4159, 0.7148], ["O", "1a", 0.4159, 0.1198, 0.2228], ["O", "1a", 0.9524, 0.9555, 0.1534], ["Cl", "1a", 0.636, 0.1802, 0.5067], ["Cl", "1a", 0.6484, 0.6466, 0.9581]], "relaxed_in": "r²SCAN+rVV10", "starting_structure": "a measured one from the Crystallography Open Database"}, "ground_state": {"method": "r²SCAN+rVV10", "program": "dft", "energy_above_hull_meV_per_atom": 132, "band_gap_eV": 5.32, "magnetic_order": "none"}, "notes_on_the_results": {"notes": ["With 2% less and more volume (steps of 0.02 in ln V), and the shape and atoms relaxed, the pressure changes by +0.25 and −0.21 GPa, which is a bulk modulus of 11.4 GPa. Each 1% of volume changes a by 0.24%, b by 0.57% and c by 0.19%, and the angles too.", "The r²SCAN+rVV10 gap changes by −24 meV when squeezed and by +24 meV when stretched, so dE/d ln V is 1.19 eV and dE/dP is −104.5 meV per GPa.", "The least direct gap changes by −16 meV when squeezed and by +17 meV when stretched, so its dE/d ln V is 0.81 eV and its dE/dP is −70.8 meV per GPa.", "A slope of under 1 eV in the volume is within the method's error, so even its sign is unsure.", "The remaining notes are on the crystal's structure and ground state.", "Its volume ends 5% smaller than in the measured structure from which it began. The calculation leaves out thermal and zero-point expansion."]}, "run_times": {"this_property": ["r²SCAN+rVV10 relaxation in a fixed cell, 11 runs (25 atoms, 180 k-points): from 11 s (1 step) to 66 s (7 steps) on 16 vCPUs, summing to 7.0 min.", "r²SCAN+rVV10 single point with band energies, 3 runs (25 atoms, bands at 96 k-points): from 8 s (50 k-points) to 11 s (40 k-points) on 16 vCPUs (AMD EPYC), summing to 29 s.", "Together these used 2.0 vCPU-hours."]}}